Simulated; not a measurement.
{"formula": "BaCaCuGe3", "space_group": "Fmmm", "property": "optical response and colour of a metal", "method": {"name": "r²SCAN", "program": "dft", "known_error": "In our tests on 21 metals, its reflectance near 633 nm missed the measured one by 4 percentage points in the median, but by 19 to 28 in copper, TiN and AuAl₂, and in an earlier test by 38 in VN."}, "notes": ["The spectrum is that of independent particles, without local fields or spin–orbit coupling. The free electrons' damping isn't calculated, but taken as 0.1 eV. The transitions between bands are smeared by 0.1 eV, and their lifetimes, which would smooth peaks and dips, are left out.", "A reflectance is a flat surface's at normal incidence, and the colour is that of its mirror reflection in daylight. They and ε are means over polarisations. The film is free-standing and has that mean ε, and the sunlight is AM1.5G. The sphere is far smaller than the wavelength, and a value for a range is a mean over photon energy.", "The lowest plasmon is taken as the first energy at which ε₁ rises through zero with an ε₂ under 2, or under 5 if that zero is sharp. The strongest peak of energy loss can lie far higher. Over 8 eV ε₁ often grazes zero, so the plasmon can be many eV wide, and another zero could have counted. Its energy hasn't been tested against measurement."], "values": {"unscreened_plasma_energy_of_free_electrons_eV": 1.79, "least_unscreened_plasma_energy_over_polarisations_eV": 1.44, "polarisation_of_plasmon_and_onset": "along c", "lowest_plasmon_eV": 12.1, "interband_onset_eV": null, "reflectance_percent": {"450 nm": 45, "550 nm": 44, "633 nm": 43, "650 nm": 43}, "permittivity_at_633_nm": {"ε1": 8.6, "ε2": 17}, "interband_ε2": {"0.5 eV": 24, "0.75 eV": 19, "1 eV": 11, "1.25 eV": 13, "1.5 eV": 13, "2 eV": 17, "3 eV": 13, "5 eV": 6.9}, "colour_CIELAB": {"L*": 72, "a*": -1, "b*": -1, "C*": 1}, "sunlight_absorbed_by_an_opaque_piece_percent": 57, "daylight_through_a_10_nm_film_percent": 27, "width_of_hyperbolic_range_eV": 0.0, "absorption_of_a_small_sphere_in_water_um2_per_um3": {"400 to 700 nm": 11, "700 to 1350 nm": 5.2}, "mean_interband_ε2_from_800_to_2500_nm": 15}, "structure": {"cell": {"a": 8.496, "b": 9.44, "c": 14.525}, "sites": [["Ba", "8h", 0, 0.2454, 0], ["Ca", "8f", 0.25, 0.25, 0.25], ["Cu", "8i", 0, 0, 0.333], ["Ge", "8i", 0, 0, 0.1739], ["Ge", "16n", 0.2452, 0, 0.4116]], "relaxed_in": "r²SCAN", "starting_structure": "a calculated one from the Open Quantum Materials Database"}, "ground_state": {"method": "r²SCAN", "program": "dft", "energy_above_hull_meV_per_atom": 16, "magnetic_order": "none"}, "notes_on_the_results": {"notes": ["The free electrons' plasma energy is 1.79 eV (1.8 along a, 1.4 along b and 2.0 along c). The plasmon is given for light polarised along c, where the crystal conducts best. That polarisation's ε₁ first rises through zero at 0.37 eV, but with an ε₂ of 41 that is too damped to count as a plasmon. The lowest zero that is sharp, or has little loss, is the plasmon at 12.10 eV.", "Up to 8 eV, the mean ε₂ of the transitions between bands has a local peak of 17 at 1.9 eV. For light polarised along c, the ε₂ of the transitions between bands is already over 1 at 0.3 eV, the lowest energy that is looked at, so no onset is given. A clear window, in which it stays under 1 just above the plasmon, is looked for only where the plasmon lies under 5 eV.", "At 633 nm, by axis, ε is 8.9 + 23i along a, 7.0 + 4.3i along b and 9.9 + 23i along c. Depending on the polarisation, it reflects 51% along a, 25% along b and 52% along c, a contrast of 26 points by the unrounded values.", "Between 0.5 and 5 eV, a small sphere of it in water absorbs with its most prominent peak at 1.30 eV, where its cross-section for each volume is 6.3 μm² per μm³ and ε is 2.4 + 6.0i for the polarisation that absorbs most. By 5 eV that cross-section has risen further, to 67. The sphere's plasmon needs ε₁ near −3.5 and a small ε₂.", "From 2.96 eV to 5.88 eV, ε₁ is negative for one polarisation and positive for another, and that is the widest of several such stretches. But to count as hyperbolic it has to be larger in size than ε₂ in both, and no such range is 0.05 eV wide. Within that stretch it comes nearest at 4.96 eV, where ε is −2.7 + 7.4i along a, 3.3 + 7.2i along b and −3.2 + 6.2i along c."]}, "run_times": {"this_property": ["r²SCAN single point with independent-particle optics (12 atoms, 200 k-points, 100-point k-mesh for the optics, 184 bands, k·p interpolation between the k-points): 2.2 min on 4 vCPUs (AMD EPYC)."]}}